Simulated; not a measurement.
{"formula": "La3CuSnSe7", "space_group": "P6_3", "property": "infrared spectrum", "method": {"name": "r²SCAN+rVV10, from the harmonic vibrations at Γ and the Born charges, with the response to a field in r²SCAN", "program": "dft", "known_error": "In our tests of r²SCAN on 200 measured infrared and Raman lines of 41 crystals, half of the frequencies were within 1.6% and nine in ten within 7%, soft ones worst, but no intensity was compared with a measurement."}, "notes": ["By symmetry, the optical modes are 12E2, seen in Raman spectra alone; 11A + 11E1, seen in both Raman and infrared spectra; and 12B, seen in neither.", "The lines are at their harmonic, transverse frequencies. Stability away from Γ wasn't calculated. Only some are described one by one, mostly the strongest. Intensities are areas, averaged over directions and for a mole of the formula as it's written. A relative one has the largest as 100, and is null where symmetry forbids the line. Brackets give the direction of the field that is absorbed. Only the main shares of the kinetic energy are given. A line with no motion named may still stretch bonds.", "The values leave out spin–orbit coupling.", "The remaining notes are on the crystal's structure and ground state.", "r²SCAN+rVV10 puts Cu's and Ag's filled d levels too high, so such a compound's gap is typically 0.6 to 1.1 eV too narrow, and can close."], "values": {"infrared_active_lines": 22, "strongest_line_cm-1": 157, "its_intensity_km_per_mol": 942, "total_intensity_km_per_mol": 2884, "highest_polar_longitudinal_frequency_cm-1": 269, "lines": [{"frequency_cm-1": 39, "symmetry": "A (∥ c)", "relative_intensity": 2, "raman_active": true, "kinetic_energy": "La 60%, Se 35%"}, {"frequency_cm-1": 112, "symmetry": "A (∥ c)", "relative_intensity": 31, "raman_active": true, "kinetic_energy": "Se 47%, La 25%, Cu 22%"}, {"frequency_cm-1": 122, "symmetry": "E1 (⊥ c)", "relative_intensity": 9, "raman_active": true, "kinetic_energy": "Se 81%, La 18%"}, {"frequency_cm-1": 131, "symmetry": "E1 (⊥ c)", "relative_intensity": 17, "raman_active": true, "kinetic_energy": "Se 64%, La 35%"}, {"frequency_cm-1": 139, "symmetry": "A (∥ c)", "relative_intensity": 15, "raman_active": true, "kinetic_energy": "Se 71%, La 22%"}, {"frequency_cm-1": 157, "symmetry": "E1 (⊥ c)", "relative_intensity": 100, "raman_active": true, "kinetic_energy": "Se 68%, La 29%"}, {"frequency_cm-1": 182, "symmetry": "E1 (⊥ c)", "relative_intensity": 49, "raman_active": true, "kinetic_energy": "Se 88%"}, {"frequency_cm-1": 231, "symmetry": "E1 (⊥ c)", "relative_intensity": 23, "raman_active": true, "kinetic_energy": "Se 59%, Sn 39%", "motion": "stretches Sn–Se"}, {"frequency_cm-1": 263, "symmetry": "A (∥ c)", "relative_intensity": 14, "raman_active": true, "kinetic_energy": "Se 58%, Sn 42%", "motion": "stretches Sn–Se"}, {"frequency_cm-1": 264, "symmetry": "B", "relative_intensity": null, "raman_active": false, "kinetic_energy": "Se 56%, Sn 44%", "motion": "stretches Sn–Se"}], "all_absorbing_lines_cm-1": [39, 60, 62, 70, 88, 89, 96, 107, 112, 122, 122, 131, 139, 154, 157, 165, 177, 182, 199, 221, 231, 263], "their_relative_intensities": [2, 5, 0, 1, 3, 7, 4, 7, 31, 8, 9, 17, 15, 4, 100, 0, 3, 49, 2, 2, 23, 14]}, "structure": {"cell": {"a": 10.719, "c": 6.313}, "sites": [["La", "6c", 0.1372, 0.3561, 0], ["Cu", "2a", 0, 0, 0.4624], ["Sn", "2b", "1/3", "2/3", 0.5804], ["Se", "2b", "1/3", "2/3", 0.1864], ["Se", "6c", 0.0858, 0.5701, 0.7451], ["Se", "6c", 0.099, 0.2532, 0.4751]], "relaxed_in": "r²SCAN+rVV10", "starting_structure": "a calculated one from the Materials Project"}, "ground_state": {"method": "r²SCAN+rVV10", "program": "dft", "energy_above_hull_meV_per_atom": 0, "magnetic_order": "none"}, "notes_on_the_results": {"notes": ["The Born charges, as means over directions and each element's atoms, are 4.26 for La, 0.30 for Cu, 3.07 for Sn and −2.31 for Se."]}, "run_times": {"this_property": ["r²SCAN+rVV10 finite-difference Γ-point phonons with their ground state (24 atoms, 45 k-points): 29 min on 16 vCPUs (AMD EPYC).", "r²SCAN DFPT permittivity and Born charges with their ground state (24 atoms, 45 k-points, 288-point k-mesh for the field's response in a reduced basis): 27 min on 16 vCPUs (AMD EPYC).", "Together these used 15 vCPU-hours."]}}